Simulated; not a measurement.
{"case": "As in place of Si at the interface of TiN(111) on Si(111)", "method": "The results below are calculated by density functional theory, and not measured. Each follows the name of its functional. The learned potential PET-MAD relaxed 178 starting structures. From its lowest, undistorted sites, forms found in other regions and displacements of the best, r²SCAN in our DFT code (PAW, 500 eV, Gaussian smearing of 0.1 eV) relaxed 21 to 0.02 eV/Å on a shifted 3×3 k-mesh, and gave the listed sites' values on 6×6. The slab has a dipole correction. Its two ends are held, at the distance that PET-MAD's relaxation or else the clean cell gave, unless r²SCAN's stress across it was over 0.3 GPa and so reset that. HSE06, also in our DFT code, ran on the whole cell at r²SCAN's structures. Its value is its difference from r²SCAN on 4×4, added to r²SCAN's. Taking that on 3×3 instead moves the energies and shifts that are given by up to 0.01 eV. For 2 of HSE06's sites our DFT code warned that a state with a gap or unpaired electrons might lie lower, which wasn't pursued. Band edges are the bulk crystal's in the same functional, placed in the cell by the potential at its atoms. For the lower density, only each region's lowest site, and any undistorted rival of a distorted one, were relaxed again by r²SCAN in a wider cell, with spin where they had it and values on 3×3. The meshes leave a change of under about 0.03 eV between the densities unresolved. A site has spin only where a moment is given. Nothing has spin–orbit coupling.", "check_against_measurements": "This method failed its check against measurements: r²SCAN missed 14 segregation and partition energies at silicides and germanides by 0.46 eV (root mean square), against 0.28 eV for guessing zero, though nearly all of those rest on one study each and about half weren't at equilibrium. Its shifts at the lowest site missed 22 measured changes in the effective barrier, mostly at unknown densities of dopant, by 0.26 eV, against 0.29 eV for guessing no change, and had the right sign for only 11 of the 15 that were 0.1 eV or more. No measurement tested the segregation energy from the semiconductor's interior, which site is lowest, the barriers themselves, or any value in HSE06 or at the lower density.", "numerical_checks": "In 24 cases at contacts, r²SCAN single points in VASP came within 0.08 eV of our DFT code's for one segregation energy each and any shift, and a finer k-mesh moved those by up to 0.04 eV. A longer search found no lower site for that energy but for a form of Se in Si that only a dense sheet can take. A slab thinner by a fifth moved four dopants' energies at one contact by up to 0.07 eV from the semiconductor's interior and 0.13 eV from the metal's.", "limits": "This is one ordered interface at 0 K, with one dopant atom in each cell. It has no steps, dislocations, vacancies, clusters or second phases, which can dominate a real sample, and nothing tests whether so much of the dopant would dissolve.", "interface": "Calculated figures here are r²SCAN's, unless another method is named. TiN (rock salt, space group Fm-3m, with a = 4.23 Å before straining) is laid with its (111) face on Si(111), and its [−1 1 0] direction along the semiconductor's [2 1 −3]. The semiconductor has r²SCAN's own lattice, and the contact is strained to fit it, by −2.8% both along that direction and across it. That leaves it under a mean compression of 12.0 GPa, which a relaxed film lacks. That stress raises a dopant's energy inside the contact by about 0.38 eV for each 5 Å³ that it adds, and does the opposite for one that shrinks the crystal. This orientation was picked because it fits a small cell, and needn't be the one in which a real film grows. The Si ends in a plane of 4 Si. The next plane has 7 Ti, and the one over it 7 N. The bonds from the semiconductor to the contact, up to 1.2 times the sum of the covalent radii, are 19 Si–Ti of 2.48 to 3.10 Å. The slab has 29 Å of the semiconductor under 16 Å of the contact. The contact's far face is held on the strained crystal's sites, and is bare. Hydrogen closes every bond of the semiconductor's far face. The learned potential PET-MAD searched over where the contact begins and how the two lie, and r²SCAN relaxed 2 of its lowest structures. The lowest of those was taken, with chemical potentials in the middle of their range. Short anneals with that potential then found no lower arrangement of the same atoms, and in r²SCAN another is only 0.12 eV higher. The search may have missed a lower structure, and kept only abrupt ones, so any mixing or further reaction of the two crystals is left out. The structure wasn't compared with a measured one.", "definitions": "The segregation energy is that of the cell with As on the lowest site found at the interface, less that with it on the lowest found in one side's interior, both in place of Si. It is negative where the dopant prefers the interface, which reaches from about 4.6 Å under the boundary to 4.1 Å over it. The boundary is the height at which Si, below, meets TiN. The energies in sites count from that lowest site at the interface. Every cell is neutral and has one dopant, so in an interior too the dopants form a sheet. Its carriers can pass to the other side, 1 to 2 nm away, so that reference isn't a bulk crystal's at a set Fermi level. The shift is the doped cell's barrier for electrons less the clean cell's, from the electrostatic potential at the deep atoms of each side, so that it includes any band bending in the first 1 to 2 nm. The barrier for holes changes by as much the other way. A barrier lies between the Fermi level and a band edge of bulk Si, and is negative where the Fermi level is in that band. As was also tried as an interstitial, with DFT only where the potential put that near the lowest. Sites that replace different atoms are compared at the chemical potentials that the crystals Si and TiN set. It wasn't tried in place of Ti or N, where it may lie lower.", "warnings": ["Some of these results are doubtful; see the notes after them."], "dopant_density_in_1e14_per_cm2": 1.95, "segregation_energy_eV": {"from the interior of Si": {"r2SCAN": -0.98, "HSE06": -1.1}}, "electron_barrier_shift_eV": {"r2SCAN": 0.32, "HSE06": 0.35}, "lowest_site_at_the_interface": {"relaxed_in": "r2SCAN", "place": "the third atomic layer of Si", "sort": "in place of Si", "height_over_the_boundary_A": -3.7, "neighbours": "3 Si at 2.42 Å", "replaces_atom": 82, "largest_move_of_another_atom_A": 0.8}, "barriers_eV": {"r2SCAN": {"clean": {"for electrons": 0.13, "for holes": 0.65}, "doped": {"for electrons": 0.45, "for holes": 0.33}}, "HSE06": {"clean": {"for electrons": 0.26, "for holes": 0.89}, "doped": {"for electrons": 0.61, "for holes": 0.54}}}, "at_a_lower_density_in_r2SCAN": {"dopant_density_in_1e14_per_cm2": 0.65, "segregation_energy_eV": {"from the interior of Si": -0.53}, "electron_barrier_shift_eV": -0.01, "neighbours_at_the_interface": "3 Si at 2.38 Å and 3 Ti at 2.73 to 2.74 Å"}, "sites": [{"relaxed_in": "r2SCAN", "place": "the interior of Si", "sort": "in place of Si", "height_over_the_boundary_A": -16.5, "neighbours": "4 Si at 2.42 to 2.44 Å", "replaces_atom": 44, "counts_as_the_interface": false, "energy_eV": {"r2SCAN": 0.98, "HSE06": 1.1}, "raises_the_upper_ends_levels_against_the_lowers_by_eV": {"r2SCAN": 0.22}}, {"relaxed_in": "r2SCAN", "place": "the sixth atomic layer of Si", "sort": "in place of Si", "height_over_the_boundary_A": -7.9, "neighbours": "4 Si at 2.38 to 2.42 Å", "replaces_atom": 49, "counts_as_the_interface": false, "energy_eV": {"r2SCAN": 0.86}, "raises_the_upper_ends_levels_against_the_lowers_by_eV": {"r2SCAN": 0.16}}, {"relaxed_in": "r2SCAN", "place": "the third atomic layer of Si", "sort": "in place of Si", "height_over_the_boundary_A": -3.7, "neighbours": "3 Si at 2.42 Å", "replaces_atom": 82, "largest_move_of_another_atom_A": 0.8, "counts_as_the_interface": true, "energy_eV": {"r2SCAN": 0.0, "HSE06": 0.0}, "electron_barrier_shift_eV": {"r2SCAN": 0.32, "HSE06": 0.35}}, {"relaxed_in": "r2SCAN", "place": "the second atomic layer of Si", "sort": "in place of Si", "height_over_the_boundary_A": -2.1, "neighbours": "4 Si at 2.34 to 2.53 Å and 1 Ti at 3.28 Å", "replaces_atom": 71, "moved_off_that_site_A": 0.8, "counts_as_the_interface": true, "energy_eV": {"r2SCAN": 0.59}, "electron_barrier_shift_eV": {"r2SCAN": 0.06}}, {"relaxed_in": "r2SCAN", "place": "the first atomic layer of Si", "sort": "in place of Si", "height_over_the_boundary_A": -1.2, "neighbours": "3 Si at 2.38 Å and 3 Ti at 2.73 to 2.74 Å", "replaces_atom": 72, "counts_as_the_interface": true, "energy_eV": {"r2SCAN": 0.46}, "electron_barrier_shift_eV": {"r2SCAN": -0.02}}, {"relaxed_in": "r2SCAN", "place": "the first atomic layer of Si", "sort": "in place of Si", "height_over_the_boundary_A": -1.0, "neighbours": "3 Si at 2.33 to 2.58 Å and 3 Ti at 2.52 to 2.79 Å", "replaces_atom": 76, "counts_as_the_interface": true, "energy_eV": {"r2SCAN": 0.56}, "electron_barrier_shift_eV": {"r2SCAN": -0.03}}], "change_in_an_electrons_potential_energy": {"about": "In r²SCAN, with the dopant on that lowest site: the median over the other atoms in slices of 4 Å, against the deep atoms of Si.", "height_over_the_boundary_A": [-29, -26, -22, -18, -14, -11, -6, -2, 2, 6, 10, 13, 17], "eV": [0.0, 0.0, 0.0, 0.0, 0.01, 0.01, -0.01, 0.0, -0.29, -0.33, -0.32, -0.33, -0.32]}, "structures": {"about": "Cartesian positions in Å, both relaxed in r²SCAN. The doped one has the lowest site at the interface, and began from PET-MAD's relaxed structure. Atoms count from 1.", "cell": [[7.6993, 0.0, 0.0], [-3.8496, 6.6678, 0.0], [0.0, 0.0, 61.5671]], "boundary_z": 37.8, "held_atoms": [1, 2, 8, 9, 15, 16, 22, 23, 29, 30, 31, 32, 139, 140, 146, 147, 153, 154, 160, 161, 167, 168, 174, 175, 181, 182], "clean": ["Si -1.911 3.330 7.996", "Si 0.014 4.441 8.755", "Si 0.014 4.441 11.110", "Si 1.939 5.553 11.898", "Si 1.939 5.553 14.255", "Si -3.836 6.665 15.040", "Si -3.835 6.665 17.398", "Si -3.836 6.663 7.995", "Si 1.939 1.107 8.754", "Si 1.939 1.107 11.108", "Si 3.863 2.219 11.896", "Si 3.863 2.219 14.253", "Si -1.911 3.331 15.036", "Si -1.911 3.331 17.392", "Si 1.939 3.330 7.995", "Si 3.864 4.441 8.755", "Si 3.864 4.441 11.110", "Si -1.911 5.553 11.896", "Si -1.911 5.554 14.253", "Si 0.013 6.665 15.040", "Si 0.014 6.666 17.398", "Si 0.014 6.663 7.995", "Si 5.788 1.107 8.755", "Si 5.789 1.107 11.110", "Si 0.014 2.219 11.896", "Si 0.015 2.219 14.253", "Si 1.938 3.331 15.040", "Si 1.939 3.331 17.398", "H -1.911 3.330 6.501", "H -3.837 6.663 6.500", "H 1.939 3.331 6.500", "H 0.015 6.663 6.500", "Si 1.938 1.109 18.187", "Si 1.938 1.109 20.546", "Si 3.864 2.221 21.331", "Si 3.865 2.220 23.691", "Si -1.912 3.333 24.484", "Si -1.912 3.333 26.846", "Si 0.015 4.439 27.637", "Si 0.018 4.433 30.005", "Si 1.936 5.556 30.793", "Si 0.012 4.442 18.182", "Si 0.011 4.442 20.539", "Si 1.938 5.555 21.312", "Si 1.939 5.555 23.663", "Si -3.846 6.663 24.465", "Si 3.848 6.663 26.821", "Si 1.938 1.111 27.540", "Si 1.938 1.110 29.868", "Si 3.809 2.211 30.743", "Si 5.788 1.111 18.182", "Si 5.789 1.112 20.539", "Si 0.013 2.222 21.331", "Si 0.013 2.223 23.691", "Si 1.939 3.342 24.465", "Si 1.942 3.348 26.821", "Si 3.865 4.449 27.636", "Si 3.868 4.456 30.005", "Si -1.897 5.608 30.743", "Si 3.865 4.442 18.182", "Si 3.866 4.441 20.538", "Si -1.912 5.554 21.331", "Si -1.913 5.553 23.691", "Si 0.021 6.660 24.465", "Si 0.024 6.655 26.821", "Si 5.781 1.110 27.636", "Si 5.774 1.110 30.004", "Si 0.049 2.180 30.742", "Si 1.937 5.555 33.165", "Si 3.858 6.610 34.021", "Si 3.922 6.461 36.449", "Si 1.936 1.115 36.683", "Si 3.773 2.203 33.105", "Si -1.910 3.332 33.421", "Si -1.905 3.336 35.663", "Si -0.394 4.580 36.804", "Si -1.881 5.643 33.105", "Si 3.912 0.023 34.022", "Si 4.013 0.159 36.452", "Si 6.113 1.404 36.805", "Si 0.076 2.149 33.105", "Si 1.893 3.363 34.018", "Si 1.743 3.393 36.445", "Si 3.962 4.020 36.806", "Ti 3.605 5.262 38.921", "N 2.519 3.963 40.047", "Ti -3.011 6.507 41.249", "N 3.597 5.233 42.515", "Ti 1.944 1.108 43.772", "Ti -1.311 6.214 38.778", "N -2.448 4.926 40.009", "Ti 3.592 0.783 41.248", "N -1.355 6.189 42.514", "Ti 4.693 2.064 43.785", "Ti 0.290 1.373 38.782", "N 6.882 0.182 40.045", "Ti 1.399 2.698 41.246", "N 0.291 1.425 42.514", "Ti 2.498 3.967 43.786", "Ti -1.909 3.331 38.760", "N 4.681 2.066 40.009", "Ti -0.823 4.609 41.248", "N -1.908 3.332 42.514", "Ti 0.297 5.865 43.787", "Ti 5.212 0.473 38.919", "N 0.276 5.850 40.044", "Ti 6.361 1.752 41.253", "N 5.241 0.480 42.514", "Ti -0.258 3.012 43.783", "Ti 2.996 2.408 38.779", "N 1.943 1.107 40.035", "Ti 4.143 3.628 41.252", "N 3.041 2.379 42.513", "Ti -2.451 4.917 43.781", "Ti 0.857 4.257 38.918", "N -0.256 3.001 40.008", "Ti 1.945 5.551 41.268", "N 0.836 4.280 42.513", "Ti 6.890 0.153 43.786", "N -3.008 6.507 45.005", "Ti 3.041 2.379 46.240", "N 3.590 0.790 45.004", "Ti -1.909 3.332 46.237", "N 1.393 2.694 45.005", "Ti 3.591 5.236 46.234", "N -0.808 4.598 45.009", "Ti 5.241 0.476 46.236", "N 6.342 1.742 45.008", "Ti 0.841 4.287 46.236", "N 4.143 3.649 45.008", "Ti -1.358 6.190 46.237", "N 1.942 5.553 45.011", "Ti 0.294 1.428 46.236", "N 1.941 1.106 47.491", "Ti 4.136 3.645 48.747", "N 3.040 2.377 49.983", "Ti -2.461 4.918 51.227", "N 4.139 3.647 52.426", "Ti -1.360 6.188 53.822", "N -2.460 4.918 55.067", "N 4.692 2.060 47.491", "Ti -0.814 4.600 48.747", "N -1.909 3.329 49.983", "Ti 0.290 5.870 51.227", "N -0.810 4.600 52.426", "Ti 5.239 0.473 53.822", "N 0.289 5.871 55.067", "N 2.490 3.965 47.490", "Ti -3.014 6.505 48.748", "N 3.591 5.235 49.983", "Ti 1.939 1.107 51.224", "N -3.009 6.504 52.427", "Ti 3.039 2.378 53.822", "N 1.939 1.108 55.067", "N 0.291 5.869 47.490", "Ti 6.335 1.739 48.748", "N 5.238 0.473 49.984", "Ti -0.258 3.011 51.227", "N 6.339 1.743 52.427", "Ti 0.839 4.283 53.822", "N -0.261 3.013 55.067", "N -0.259 3.012 47.489", "Ti 1.936 5.551 48.750", "N 0.839 4.281 49.984", "Ti 6.890 0.154 51.225", "N 1.940 5.552 52.426", "Ti 0.289 1.425 53.822", "N 6.889 0.155 55.067", "N -2.460 4.917 47.491", "Ti 3.586 0.788 48.744", "N -1.360 6.186 49.983", "Ti 4.690 2.057 51.226", "N 3.590 0.790 52.428", "Ti -1.910 3.331 53.822", "N 4.689 2.060 55.067", "N 6.892 0.153 47.489", "Ti 1.386 2.692 48.747", "N 0.289 1.426 49.983", "Ti 2.491 3.966 51.227", "N 1.390 2.695 52.426", "Ti 3.589 5.236 53.822", "N 2.489 3.965 55.067"], "doped": ["Si -1.911 3.330 7.281", "Si 0.014 4.441 8.040", "Si 0.054 4.488 10.396", "Si 1.984 5.604 11.185", "Si 2.016 5.642 13.543", "Si -3.754 6.759 14.331", "Si -3.721 6.797 16.690", "Si -3.836 6.663 7.280", "Si 1.939 1.107 8.039", "Si 1.979 1.154 10.395", "Si 3.908 2.270 11.184", "Si 3.941 2.308 13.543", "Si -1.829 3.425 14.331", "Si -1.796 3.462 16.689", "Si 1.939 3.330 7.280", "Si 3.864 4.441 8.040", "Si 3.904 4.488 10.396", "Si -1.866 5.604 11.185", "Si -1.833 5.642 13.543", "Si 0.096 6.759 14.331", "Si 0.129 6.797 16.691", "Si 0.014 6.663 7.280", "Si 5.788 1.107 8.040", "Si 5.829 1.153 10.395", "Si 0.059 2.270 11.184", "Si 0.091 2.308 13.542", "Si 2.020 3.425 14.331", "Si 2.054 3.463 16.689", "H -1.911 3.330 5.786", "H -3.837 6.663 5.785", "H 1.939 3.331 5.785", "H 0.015 6.663 5.785", "Si 2.058 1.246 17.478", "Si 2.091 1.284 19.838", "Si 4.020 2.402 20.626", "Si 4.054 2.441 22.985", "Si -1.715 3.557 23.774", "Si -1.680 3.595 26.134", "Si 0.246 4.720 26.920", "Si 0.282 4.767 29.279", "Si 2.224 5.866 30.071", "Si 0.133 4.579 17.478", "Si 0.166 4.617 19.837", "Si 2.095 5.734 20.625", "Si 2.128 5.771 22.983", "Si -3.642 6.887 23.771", "Si 4.088 6.924 26.129", "Si 2.167 1.371 26.916", "Si 2.196 1.406 29.274", "Si 4.123 2.519 30.056", "Si 5.908 1.246 17.479", "Si 5.941 1.284 19.839", "Si 0.171 2.401 20.627", "Si 0.205 2.438 22.987", "Si 2.134 3.556 23.779", "Si 2.167 3.594 26.141", "Si 4.101 4.710 26.927", "Si 4.141 4.745 29.289", "Si -1.637 5.867 30.101", "Si 3.983 4.580 17.477", "Si 4.016 4.618 19.835", "Si -1.755 5.734 20.624", "Si -1.722 5.772 22.982", "Si 0.207 6.891 23.766", "Si 0.240 6.931 26.122", "Si 6.018 1.375 26.915", "Si 6.050 1.412 29.274", "Si 0.278 2.544 30.033", "Si 2.269 5.888 32.427", "Si 4.184 7.075 33.223", "Si 4.280 7.236 35.589", "Si 2.403 1.461 36.561", "Si 4.126 2.548 32.407", "Si -1.643 3.666 33.201", "Si -1.611 3.680 35.555", "Si 0.151 4.872 36.566", "Si -1.602 5.910 32.477", "Si 4.205 0.332 33.255", "Si 4.275 0.365 35.637", "Si 6.173 1.528 36.596", "Si 0.314 2.603 32.376", "As 2.228 3.674 33.395", "Si 2.371 3.885 36.853", "Si 4.467 5.085 36.540", "Ti 3.514 5.149 38.903", "N 2.453 3.912 40.111", "Ti -3.053 6.466 41.231", "N 3.554 5.193 42.509", "Ti 1.909 1.070 43.783", "Ti -1.409 6.134 38.779", "N -2.501 4.866 40.005", "Ti 3.549 0.733 41.238", "N -1.400 6.147 42.499", "Ti 4.660 2.021 43.781", "Ti 0.249 1.360 38.792", "N 6.836 0.120 39.988", "Ti 1.337 2.642 41.267", "N 0.247 1.378 42.509", "Ti 2.457 3.930 43.793", "Ti -1.938 3.290 38.755", "N 4.660 2.020 39.988", "Ti -0.859 4.557 41.234", "N -1.941 3.289 42.507", "Ti 0.255 5.830 43.785", "Ti 5.185 0.434 38.836", "N 0.236 5.827 40.013", "Ti 6.301 1.702 41.221", "N 5.198 0.439 42.510", "Ti -0.298 2.973 43.782", "Ti 2.967 2.341 38.905", "N 1.887 1.056 40.019", "Ti 4.114 3.591 41.259", "N 3.001 2.336 42.511", "Ti -2.491 4.882 43.782", "Ti 0.825 4.234 38.931", "N -0.312 2.948 39.982", "Ti 1.896 5.524 41.270", "N 0.799 4.243 42.513", "Ti 6.855 0.120 43.782", "N -3.041 6.473 45.002", "Ti 3.012 2.351 46.233", "N 3.558 0.758 45.005", "Ti -1.939 3.305 46.228", "N 1.358 2.661 45.005", "Ti 3.562 5.208 46.231", "N -0.841 4.567 45.005", "Ti 5.211 0.445 46.229", "N 6.309 1.710 45.007", "Ti 0.812 4.255 46.230", "N 4.109 3.615 45.004", "Ti -1.388 6.159 46.233", "N 1.907 5.522 45.006", "Ti 0.264 1.397 46.232", "N 1.916 1.081 47.490", "Ti 4.116 3.624 48.750", "N 3.023 2.360 49.983", "Ti -2.474 4.905 51.226", "N 4.130 3.637 52.428", "Ti -1.360 6.188 53.823", "N -2.460 4.918 55.067", "N 4.667 2.033 47.490", "Ti -0.834 4.579 48.748", "N -1.927 3.312 49.983", "Ti 0.276 5.859 51.227", "N -0.820 4.590 52.428", "Ti 5.239 0.473 53.823", "N 0.289 5.871 55.067", "N 2.466 3.939 47.490", "Ti -3.033 6.484 48.749", "N 3.572 5.217 49.983", "Ti 1.925 1.095 51.225", "N -3.020 6.495 52.428", "Ti 3.039 2.378 53.823", "N 1.939 1.108 55.067", "N 0.267 5.844 47.490", "Ti 6.316 1.720 48.750", "N 5.222 0.454 49.983", "Ti -0.274 2.999 51.225", "N 6.329 1.732 52.428", "Ti 0.839 4.283 53.823", "N -0.261 3.013 55.067", "N -0.284 2.986 47.491", "Ti 1.916 5.530 48.749", "N 0.822 4.264 49.983", "Ti 6.876 0.142 51.226", "N 1.930 5.542 52.427", "Ti 0.289 1.425 53.823", "N 6.889 0.155 55.067", "N -2.484 4.891 47.491", "Ti 3.564 0.767 48.749", "N -1.378 6.168 49.983", "Ti 4.675 2.047 51.226", "N 3.580 0.779 52.428", "Ti -1.910 3.331 53.823", "N 4.689 2.060 55.067", "N 6.865 0.129 47.491", "Ti 1.367 2.671 48.750", "N 0.272 1.407 49.983", "Ti 2.475 3.952 51.227", "N 1.380 2.685 52.428", "Ti 3.589 5.236 53.823", "N 2.489 3.965 55.067"]}, "notes_on_the_results": {"warnings": ["At the interface, the lowest site is a distorted one only at the higher density, and the lower density's values take an undistorted one.", "In r²SCAN a site about halfway to the interior of Si differs from the like site there by −0.12 eV, so that reference depends on its depth or its neighbours.", "In r²SCAN the segregation energy from Si changes by +0.45 eV at the lower density, so the main value isn't a lone dopant's."]}, "run_times": ["r²SCAN relaxation in our DFT code, 30 runs (182 to 183 atoms): 225 to 985 s each on 16 vCPUs (AMD EPYC, Intel Xeon).", "search of the dopant's sites with the learned potential PET-MAD (182 atoms): 387 s on 16 vCPUs (Intel Xeon).", "r²SCAN single point in our DFT code, 17 runs (2 to 182 atoms): 3 to 766 s each on 16 vCPUs (AMD EPYC).", "HSE06 single point in our DFT code, 3 runs (182 atoms): 499 to 633 s each on 60 vCPUs (AMD EPYC, Intel Xeon).", "HSE06 single point in our DFT code, 3 runs (182 atoms): 509 to 532 s each on 32 vCPUs (AMD EPYC).", "r²SCAN relaxation in our DFT code, 4 runs (546 atoms): 868 to 1,694 s each on 32 vCPUs (AMD EPYC).", "run in our DFT code that needed a larger machine (546 atoms): 3,001 s on 32 vCPUs (AMD EPYC).", "r²SCAN relaxation in our DFT code (546 atoms): 2,420 s on 60 vCPUs (AMD EPYC).", "r²SCAN single point in our DFT code, 4 runs (546 atoms): 407 to 1,678 s each on 60 vCPUs (AMD EPYC, Intel Xeon).", "run in our DFT code that needed a larger machine, 3 runs (546 atoms): 1,535 to 2,274 s each on 60 vCPUs (Intel Xeon).", "r²SCAN band edges of a bulk crystal in our DFT code, 2 runs (2 atoms): 5 s each on 16 vCPUs (AMD EPYC).", "HSE06 band edges of a bulk crystal in our DFT code (2 atoms): 7 s on 16 vCPUs (AMD EPYC)."]}